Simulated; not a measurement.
{"material": "amorphous Al₆₆Ge₂₅Ti₉ oxide", "family": "silicate glasses and oxynitrides", "design": {"base": "Al", "second": "Ti", "second_percent": 9, "third": "Ge", "third_percent": 25, "fourth": null, "fourth_percent": 0, "nitrogen": 0}, "nominal_atomic_percent": {"Al": 24.72, "Ge": 9.36, "O": 62.55, "Ti": 3.37}, "method": "One cell of this glass, which learned potentials quenched from the melt and DFT then relaxed. One cell's values scatter about the glass's. Springs kept the hot anions from pairing. So fast a quench leaves more disorder than a real glass has, and the composition may really crystallise or unmix. VASP then calculated the cells in r²SCAN+rVV10 at one k-point, without spin. A cell counts as relaxed if no force is over 0.15 eV/Å. A learned potential proposes how the ions follow a strain or a field, and directions in which it slides are pinned. That can leave one cell's modulus a fifth too high. The moduli are Voigt's averages, an upper bound. Neighbours are counted within 1.32 times the cation's usual distance to its three nearest anions, and their means are over the cations. The mean bond length averages each kind of bond's median. The formation energy is from the elements' crystals and molecules, whose runs had their own cutoff and k-meshes, with no correction. The electrons' responses are plain r²SCAN's. The spectrum is of independent electrons on a finer mesh, with the empty bands raised by HSE06's shift. Tauc's line is fitted where α is 30,000 to 200,000 per cm, and no gap is given where it ends well below the cells' lowest transitions. The index is at 633 nm, from ε∞ in a finite field, with that spectrum's dispersion.", "check_against_measurements": {"summary": "Against measurements on dense films and bulk glasses of oxides and oxynitrides, this method's mean error, and its root-mean-square error in a change, were: density 1% low and 5% (45 cases); Young's modulus 18% low and 21% (29 cases); index 1% high and 3% (34 cases); dielectric constant κ 3% low and 37% (76 cases); Tauc gap 13% low and 23% (31 cases, and 1 with no value). Over amorphous materials of all sorts, they were 1% high and 2% for 50 bond lengths, and 1% high and 13% for 53 coordination numbers. No formation energy or thermal conductivity was compared.", "properties": {"density": {"bar": "met", "least_change_taken_as_resolved": "12%"}, "Young's modulus": {"bar": "missed, with an error in a change of 21% (23% among films), against a bar of 11% and 64% for predicting no change", "least_change_taken_as_resolved": "26%"}, "refractive index": {"bar": "missed, with an error in a change of 4.1% among films, against a bar of 3.5% and 19% for predicting no change", "least_change_taken_as_resolved": "7%"}, "dielectric constant κ": {"bar": "missed, with an error in a change of 37% (45% among films), against a bar of 15% and 90% for predicting no change", "least_change_taken_as_resolved": "57%"}, "Tauc gap": {"bar": "missed, with an error in a change of 23%, against a bar of 9% and 39% for predicting no change", "least_change_taken_as_resolved": "26%"}, "mean bond length": {"bar": "missed, with an error in a change of 2.7% among films, against a bar of 2% and 22% for predicting no change", "least_change_taken_as_resolved": "4%"}, "mean coordination number": {"bar": "missed, with an error in a change of 13% (15% among films), against a bar of 10% and 69% for predicting no change", "least_change_taken_as_resolved": "17%"}}}, "atoms_in_the_cell": {"Al": 24, "Ge": 9, "O": 60, "Ti": 3}, "density_g_per_cm3": 3.863, "youngs_modulus_gpa": 147.141, "mean_coordination": 4.722, "mean_bond_length_angstrom": 1.822, "formation_energy_ev_per_atom": -2.811, "bulk_modulus_gpa": 106.855, "shear_modulus_gpa": 57.907, "failures": [], "structure_from_the_learned_potential": {"cubic_cell_side_angstrom": 10.123, "positions_angstrom": {"Al": [[8.578, 7.053, 9.905], [8.582, 2.581, 2.102], [6.238, 7.092, 1.857], [3.97, 1.225, 1.059], [0.313, 4.853, 8.721], [8.065, 1.601, 9.11], [9.093, 10.031, 0.588], [1.107, 4.725, 2.802], [6.17, 0.457, 7.092], [1.055, 0.84, 5.353], [2.847, 9.727, 3.475], [4.468, 6.611, 3.734], [2.676, 8.077, 6.158], [0.492, 1.662, 7.985], [6.37, 9.051, 9.556], [2.428, 2.595, 9.551], [6.339, 6.68, 7.581], [7.593, 4.581, 0.523], [3.216, 5.636, 8.697], [4.109, 5.242, 6.18], [1.497, 4.096, 6.042], [1.384, 7.812, 8.755], [3.583, 0.108, 8.444], [3.975, 4.907, 1.143]], "Ge": [[4.181, 2.509, 5.858], [5.523, 1.761, 3.097], [1.078, 1.484, 2.368], [5.311, 3.156, 8.811], [9.182, 9.028, 7.278], [0.148, 6.776, 5.173], [7.079, 4.727, 4.107], [7.285, 7.744, 4.776], [8.025, 0.468, 4.332]], "O": [[4.257, 1.853, 9.439], [3.665, 9.827, 0.179], [3.45, 4.108, 9.665], [7.289, 1.454, 2.976], [5.57, 8.336, 0.853], [0.899, 3.253, 9.033], [3.776, 6.474, 0.12], [9.221, 8.328, 1.007], [4.66, 6.166, 7.696], [5.494, 5.276, 4.755], [8.123, 6.183, 4.332], [5.092, 5.786, 2.216], [2.591, 4.957, 7.15], [0.316, 0.043, 6.866], [3.367, 7.975, 2.78], [2.305, 1.949, 1.118], [0.512, 7.838, 3.853], [8.884, 7.791, 5.995], [0.445, 6.096, 1.905], [6.521, 1.98, 8.202], [1.176, 2.354, 6.343], [6.698, 0.474, 5.421], [2.762, 8.619, 7.895], [6.308, 7.771, 6.199], [5.287, 9.584, 8.296], [1.505, 9.767, 2.305], [4.84, 3.636, 7.119], [4.327, 0.98, 6.683], [5.011, 2.584, 1.667], [0.82, 5.148, 4.602], [8.079, 8.952, 3.751], [4.351, 0.427, 2.767], [8.911, 2.469, 7.728], [0.19, 3.182, 2.532], [8.138, 2.853, 0.386], [2.434, 9.524, 5.183], [8.965, 5.331, 9.557], [5.956, 7.637, 3.538], [5.384, 2.582, 4.582], [7.402, 0.194, 0.126], [2.148, 1.16, 8.505], [2.02, 1.428, 3.882], [9.706, 0.771, 9.338], [1.493, 6.091, 9.027], [5.995, 4.391, 9.833], [1.74, 8.122, 0.377], [7.553, 6.31, 1.099], [7.246, 5.18, 7.307], [2.743, 4.675, 2.33], [9.6, 1.066, 4.548], [7.783, 9.945, 7.708], [3.569, 6.791, 5.262], [1.159, 7.279, 6.516], [3.142, 3.749, 5.182], [9.733, 8.044, 8.653], [9.518, 1.011, 1.881], [7.515, 4.075, 2.487], [7.145, 7.557, 8.921], [7.928, 3.542, 5.079], [10.044, 4.778, 6.937]], "Ti": [[3.568, 8.124, 0.916], [8.383, 3.944, 6.789], [0.64, 7.841, 1.997]]}}, "structure_relaxed_by_dft": {"cubic_cell_side_angstrom": 10.111, "positions_angstrom": {"Al": [[8.565, 7.046, 9.891], [8.584, 2.582, 2.093], [6.241, 7.087, 1.864], [3.967, 1.205, 1.055], [0.309, 4.845, 8.703], [8.046, 1.597, 9.088], [9.074, 10.02, 0.59], [1.111, 4.714, 2.788], [6.156, 0.469, 7.075], [1.075, 0.841, 5.358], [2.853, 9.715, 3.486], [4.478, 6.609, 3.745], [2.642, 8.044, 6.148], [0.492, 1.665, 7.977], [6.344, 9.049, 9.558], [2.428, 2.582, 9.544], [6.323, 6.69, 7.576], [7.591, 4.578, 0.529], [3.21, 5.628, 8.68], [4.11, 5.226, 6.175], [1.494, 4.099, 6.015], [1.373, 7.802, 8.756], [3.574, 0.096, 8.431], [4.01, 4.878, 1.132]], "Ge": [[4.159, 2.505, 5.835], [5.522, 1.767, 3.09], [1.081, 1.473, 2.374], [5.283, 3.168, 8.808], [9.168, 9.043, 7.284], [0.088, 6.739, 5.16], [7.091, 4.721, 4.112], [7.289, 7.765, 4.792], [8.034, 0.478, 4.321]], "O": [[4.25, 1.831, 9.429], [3.648, 9.794, 0.173], [3.476, 4.088, 9.624], [7.293, 1.467, 2.965], [5.559, 8.326, 0.863], [0.904, 3.253, 9.031], [3.767, 6.458, 0.116], [9.199, 8.318, 1.002], [4.651, 6.159, 7.691], [5.506, 5.279, 4.756], [8.158, 6.183, 4.372], [5.084, 5.788, 2.218], [2.58, 4.944, 7.138], [0.325, 0.055, 6.862], [3.382, 7.96, 2.797], [2.305, 1.929, 1.114], [0.513, 7.819, 3.859], [8.856, 7.83, 5.992], [0.418, 6.08, 1.9], [6.505, 1.996, 8.184], [1.187, 2.361, 6.338], [6.69, 0.471, 5.402], [2.746, 8.592, 7.886], [6.279, 7.783, 6.2], [5.278, 9.576, 8.283], [1.515, 9.742, 2.311], [4.834, 3.632, 7.096], [4.313, 0.976, 6.668], [4.993, 2.587, 1.657], [0.821, 5.126, 4.578], [8.077, 8.954, 3.724], [4.36, 0.417, 2.76], [8.908, 2.468, 7.723], [0.197, 3.176, 2.527], [8.134, 2.853, 0.378], [2.425, 9.503, 5.189], [8.952, 5.322, 9.535], [5.974, 7.618, 3.544], [5.386, 2.592, 4.576], [7.383, 0.2, 0.128], [2.145, 1.157, 8.49], [2.046, 1.419, 3.886], [9.693, 0.761, 9.324], [1.491, 6.081, 9.015], [5.977, 4.395, 9.857], [1.725, 8.104, 0.39], [7.551, 6.305, 1.102], [7.233, 5.198, 7.29], [2.734, 4.651, 2.274], [9.615, 1.074, 4.54], [7.773, 9.975, 7.705], [3.56, 6.771, 5.261], [1.124, 7.254, 6.496], [3.143, 3.766, 5.154], [9.714, 8.031, 8.647], [9.507, 1.004, 1.878], [7.528, 4.081, 2.486], [7.131, 7.564, 8.913], [7.936, 3.525, 5.078], [10.027, 4.776, 6.92]], "Ti": [[3.555, 8.097, 0.928], [8.363, 3.94, 6.79], [0.62, 7.825, 2.009]]}}, "run_times": ["melt and quench on the learned potential PET-MAD-S 1.6 (with VASP's single points, to correct its pressure), 6 runs (96 to 99 atoms): 6,180 to 8,028 s each on 4 vCPUs (AMD EPYC).", "r²SCAN+rVV10 relaxation in VASP, 6 runs (96 to 99 atoms): 370 to 1,055 s each on 16 vCPUs (AMD EPYC, Intel Xeon).", "r²SCAN response to a field in VASP, 4 runs (96 to 99 atoms): 960 to 1,598 s each on 16 vCPUs (AMD EPYC, Intel Xeon).", "r²SCAN+rVV10 force constants in VASP, 4 runs (96 to 99 atoms): 955 to 1,182 s each on 16 vCPUs (AMD EPYC, Intel Xeon).", "r²SCAN+rVV10 elastic constants in VASP, 6 runs (96 to 99 atoms): 1,337 to 1,658 s each on 16 vCPUs (AMD EPYC, Intel Xeon).", "HSE06 levels in VASP, 4 runs (96 to 99 atoms): 138 to 175 s each on 16 vCPUs (AMD EPYC, Intel Xeon).", "r²SCAN optical spectrum in VASP, 4 runs (96 to 99 atoms): 481 to 824 s each on 16 vCPUs (AMD EPYC, Intel Xeon)."]}